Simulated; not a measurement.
{"formula": "ZnCr2O4", "space_group": "Fd-3m", "property": "the electronic and static permittivities, Born charges and optical vibrations at Γ", "method": {"name": "the dielectric response, starting from the crystal as relaxed in r²SCAN", "program": "our DFT code", "run_in": "r²SCAN, with HSE06's ε∞", "as_run": ["Our DFT code calculated the vibrations at Γ and the Born charges in r²SCAN, from the forces and the Berry phases with atoms moved, for the relaxed crystal, in its magnetic order and averaged over that order's domains. Perturbation theory here doesn't take that functional with spin, so the electronic permittivity is HSE06's, on the same structure. In our tests HSE06's electronic permittivity was 5% below the measured one in MnO, and 7 to 25% below PBEsol+U's in four oxides."], "by_quantity": ["birefringence: HSE06, on the structure from r²SCAN, of the electrons alone, at long wavelengths; in size", "electronic permittivity: HSE06, on the structure from r²SCAN", "refractive index: HSE06, on the structure from r²SCAN, of the electrons alone, at long wavelengths"], "in_general": "Perturbation theory gives the electronic permittivity and, except in most magnets, the Born charges. Where it can't take the ground state's functional, another stands in. Harmonic vibrations give the ions' part. Against measurements, r²SCAN's electronic permittivity was typically 5% off (HSE06's 2%), at worst 31% high or 66% low, and the top frequency 3%. Across 120 crystals, r²SCAN's static permittivity was typically 4% off below 20, and 21% above. Our DFT code gives the electrons' response and force constants. A repeat uses VASP. Our own scripts take slopes where runs give only forces or Berry phases, impose symmetry and sum rules, find the modes, and apply Gonze and Lee's formulas."}, "notes": ["Our DFT code calculated the vibrations at Γ and the Born charges in r²SCAN, from the forces and the Berry phases with atoms moved, for the relaxed crystal, in its magnetic order and averaged over that order's domains. Perturbation theory here doesn't take that functional with spin, so the electronic permittivity is HSE06's, on the same structure. In our tests HSE06's electronic permittivity was 5% below the measured one in MnO, and 7 to 25% below PBEsol+U's in four oxides."], "structure": {"origin_choice": 2, "cell": {"a": 8.316}, "sites": [["Zn", "8a", 0.125, 0.125, 0.125], ["Cr", "16d", 0.5, 0.5, 0.5], ["O", "32e", 0.2612, 0.2612, 0.2612]], "relaxed_in": "r²SCAN", "starting_structure": "a measured one from the Crystallography Open Database"}, "values": {"electronic_permittivity": "4.36 (in HSE06, on the structure from r²SCAN)", "static_permittivity": 9.3, "refractive_index": "2.089 (in HSE06, on the structure from r²SCAN)", "birefringence": "0 (in HSE06, on the structure from r²SCAN)", "lowest_optical_vibration_at_Γ_in_cm⁻¹": "182 (in r²SCAN)", "highest_vibration_at_Γ_without_the_longitudinal_shift_in_cm⁻¹": "687 (in r²SCAN)", "highest_vibration_at_Γ_with_the_longitudinal_shift_in_cm⁻¹": 716}, "notes_on_the_results": {"notes": ["Electronic permittivity ε∞, with the ions held: 4.36. Well below the gap and above the vibrations, the mean gives a refractive index of 2.089.", "Born charges in e, as means over directions: Zn +2.31, Cr +2.98 (principal values +2.37, +2.37 and +4.21), O −2.07.", "Static permittivity, with the ions free and the cell held: 9.29. Of the 4.92 that the ions add to the mean, 3.25 comes from the vibration at 485 cm⁻¹ (kinetic energy 66% O and 34% Cr), 0.73 from that at 182 cm⁻¹ (55% Zn, 30% Cr and 14% O) and 0.55 from that at 608 cm⁻¹ (78% O and 22% Cr). The polar vibrations' mean frequency, weighted by what each adds and taken over inverse squares, is 349 cm⁻¹.", "Optical vibrations at Γ, without the longitudinal shift, in cm⁻¹: 182* (×3), 183 (×3), 207 (×3), 305 (×2), 359* (×3), 433 (×3), 445, 453 (×2), 459 (×3), 485* (×3), 488 (×2), 508 (×3), 603 (×3), 608* (×3), 655, 687. Those marked * are infrared-active. The lowest one's kinetic energy is 55% Zn, 30% Cr and 14% O, and the highest one's 100% O. With the field that a long polar wave brings, the highest frequency in any direction is 716 cm⁻¹, and that vibration's kinetic energy is 71% O and 26% Cr.", "For comparison, the crystal was relaxed again and calculated wholly in PBEsol, with a U of 2.8 eV on Cr. Its volume there is 0.1% smaller. That gives a mean electronic permittivity of 5.23 and a static one of 9.85, with the lowest vibration at 178 cm⁻¹."]}, "run_times": {"this_calculation": ["Our DFT code, r²SCAN finite-difference Γ-point phonons with their ground state (28 atoms, 64 k-points, spin-polarised): 13 min on 16 vCPUs (Intel Xeon).", "Our DFT code, r²SCAN single point with Berry-phase polarisation, 12 runs (28 atoms, 100 k-points, spin-polarised): 67 s to 6.5 min each on 16 vCPUs, summing to 30 min.", "Our DFT code, HSE06 single point (28 atoms, 3×3×3 k-mesh, spin-polarised): 2.4 min on 16 vCPUs (AMD EPYC).", "Our DFT code, HSE06 DFPT permittivity and Born charges with their ground state (28 atoms, 3×3×3 k-mesh, spin-polarised): 20 min on 32 vCPUs (Intel Xeon).", "Our DFT code, PBEsol+U single point, 2 runs (28 atoms, spin-polarised): 74 s (36 k-points) and 3.1 min (150 k-points) on 4 vCPUs (Intel Xeon).", "Our DFT code, PBEsol+U relaxation (28 atoms, 36 k-points, spin-polarised, 4 steps): 48 s on 16 vCPUs (Intel Xeon).", "Our DFT code, PBEsol+U single point with band energies, 3 runs (28 atoms, 150 k-points, spin-polarised): from 32 s (bands at 34 k-points) to 70 s (bands at 65 k-points) on 16 vCPUs, summing to 2.4 min.", "Our DFT code, PBEsol+U DFPT Γ-point phonons, permittivity and Born charges with their ground state (28 atoms, 64 k-points, spin-polarised): 31 min on 16 vCPUs (Intel Xeon).", "Together these used 32 vCPU-hours."]}}